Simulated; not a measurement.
{"formula": "Sr2Bi2O5", "space_group": "Pnma", "property": "an insulator's quasiparticle gap, with spin–orbit coupling", "method": {"name": "G₀W₀ with spin–orbit coupling, starting from the crystal as relaxed in r²SCAN", "program": "dft", "run_in": "G₀W₀ with spin–orbit coupling", "as_run": ["G₀W₀ from r²SCAN, by the DFT code, on the structure that r²SCAN relaxed in the DFT code, with the screening's full dependence on frequency and without phonons. Each band edge is then moved as spin–orbit coupling moves it in r²SCAN."], "by_quantity": ["band gap, least direct gap: G₀W₀ from r²SCAN, plus r²SCAN's shift by spin–orbit coupling"], "in_general": "One step of many-body perturbation theory corrects the band edges, usually r²SCAN's. With elements beyond Ni, each then moves as spin–orbit coupling moves it in r²SCAN. Excitons and phonons are left out. On 23 heavy-atom crystals it missed measured gaps by 0.2 eV on average and 0.9 at worst, mostly too wide. Beyond those, CsF's was 0.8 too narrow. Copper's filled d levels make gaps about 1 eV too narrow, probably partly because our basis is incomplete. The DFT code calculates the quasiparticle levels, and r²SCAN's with and without the coupling. Our own scripts extrapolate the first in plane waves and k-points, interpolate them onto the crystal's denser bands, and add the coupling's effect.", "caveats": ["No parameter was fitted to measurement, but r²SCAN is G₀W₀'s usual start here because it came nearest to measured gaps in tests, which may have included this crystal.", "It has also been described in Cmcm. This is the ordered structure in its subgroup Pnma."]}, "notes": ["G₀W₀ from r²SCAN, by the DFT code, on the structure that r²SCAN relaxed in the DFT code, with the screening's full dependence on frequency and without phonons. Each band edge is then moved as spin–orbit coupling moves it in r²SCAN."], "caution": "Some of these results are doubtful; see the notes after them.", "structure": {"cell": {"a": 14.389, "b": 6.184, "c": 7.671}, "sites": [["Sr", "4c", 0.0533, 0.25, 0.1233], ["Sr", "4c", 0.0661, 0.25, 0.6267], ["Bi", "4c", 0.3089, 0.25, 0.3691], ["Bi", "4c", 0.3162, 0.25, 0.8837], ["O", "4c", 0.2582, 0.25, 0.6283], ["O", "8d", 0.0863, 0.5102, 0.3674], ["O", "8d", 0.0928, 0.511, 0.8821]], "relaxed_in": "r²SCAN", "starting_structure": "a calculated one from the Materials Project"}, "values": {"band_gap_by_G₀W₀_plus_r²SCAN's_shift_by_spin–orbit_coupling_in_eV": 3.93, "least_direct_gap_by_G₀W₀_plus_r²SCAN's_shift_by_spin–orbit_coupling_in_eV": 3.98, "excess_of_the_least_direct_gap_over_the_band_gap_by_G₀W₀_plus_r²SCAN's_shift_by_spin–orbit_coupling_in_eV": 0.05}, "notes_on_the_results": {"notes": ["Band gap in G₀W₀, with spin–orbit coupling: 3.93 eV, indirect, from Γ to a point near k = (0, 0.29, 0). At their nearest, the two edges' k-points lie 0.30 Å⁻¹ apart. The least direct gap is 3.98 eV, at Γ. Other k-points, in another valley or along a flat band, lie so near an edge in energy that whether the gap is direct is too close to tell. Here k is in the reciprocal axes of the conventional cell. Without the coupling the band gap is 3.98 eV. The steps and the error that follow are of that gap.", "In r²SCAN, G₀W₀'s two edge states lie 2.67 eV apart. With bare exact exchange in place of r²SCAN's exchange and correlation they would lie 9.2 eV apart, so screening takes back 5.2 eV. The quasiparticles' weights Z are 0.77 at the top and 0.81 at the bottom.", "Convergence: 8 k-points, with the screening and the empty bands cut off at 100 eV, give an unconverged 3.65 eV. Extrapolating the mesh, from 4 and 8 points, changes that by 0.00 eV. Extrapolating the basis, by runs with harder PAW files and cutoffs of up to 260 eV on a coarser mesh, and by a remainder that is fitted to higher cutoffs in small cells, changes it by +0.34 eV. An edge lies between the mesh's points, where the correction is interpolated. The numerical error is about ±0.08 eV, mostly from the basis."], "on_the_method": {"caveats": ["An edge lies between the mesh's points, where the correction is interpolated. The numerical error is about ±0.08 eV, mostly from the basis."], "uncertainty_of_the_calculation": {"band gap": "0.08 eV"}}}, "run_times": {"this_calculation": ["G₀W₀@r²SCAN quasiparticle energies with their ground state, 3 runs (36 atoms): from 46 s (4 k-points, 1,710 bands, 100 eV screening cutoff) to 3.3 min (8 k-points, 1,710 bands, 100 eV screening cutoff) on 16 vCPUs (AMD EPYC), summing to 6.1 min.", "G₀W₀@r²SCAN quasiparticle energies with their ground state (36 atoms, 2 k-points, 1,710 bands, 100 eV screening cutoff): 84 s on 4 vCPUs (AMD EPYC).", "G₀W₀@r²SCAN quasiparticle energies with their ground state, 2 runs (36 atoms, 2 k-points): 2.2 min (3,477 bands, 165 eV screening cutoff) and 6.2 min (6,691 bands, 260 eV screening cutoff) on 60 vCPUs (AMD EPYC).", "r²SCAN single point with band energies, 2 runs (36 atoms, 18 k-points): 17 s (bands at 1 k-point) and 18 s (bands at 2 k-points) on 4 vCPUs (AMD EPYC).", "r²SCAN+SOC single point with band energies (36 atoms, 18 k-points, with a search for the band edges over many further k-points): 46 s on 16 vCPUs (AMD EPYC).", "Together these used 10 vCPU-hours."]}}